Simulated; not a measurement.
{"formula": "Mn3ZnN", "space_group": "Pm-3m", "property": "Raman spectrum", "method": {"name": "harmonic modes at Γ, from force constants by displacements in r²SCAN", "program": "The DFT code, with our own scripts for the modes and their symmetries", "known_error": "In our tests on 8 metals, half of 23 measured Raman lines were met within 2.1%, but three were 13 to 15% off."}, "notes": ["The magnetic order has less symmetry than the atoms, and the modes are averaged over its domains, so any splitting that it causes is left out.", "Scattering by magnons is left out.", "The k-points can move a metal's low modes far: in our tests a denser mesh raised one by half in one metal, and made a large imaginary one real in another.", "The remaining notes are on the crystal's structure and ground state.", "r²SCAN can give a metal moments that are too large, or that the real one lacks, and can choose the wrong order.", "r²SCAN's large moments on Mn made several metals' volumes over 5% too large in our tests."], "caution": "The crystal's structure or ground state is in some doubt; see the notes after the results.", "structure": {"cell": {"a": 3.942}, "sites": [["Mn", "3c", 0, 0.5, 0.5], ["Zn", "1a", 0, 0, 0], ["N", "1b", 0.5, 0.5, 0.5]], "relaxed_in": "r²SCAN", "starting_structure": "a measured one from the Crystallography Open Database"}, "values": {"lines_allowed_by_symmetry": 0, "strongest_line_cm-1": null, "strongest_line_percent_of_area": null, "strongest_line_efficiency_1e-9_per_cm_per_sr": 0, "total_efficiency_1e-9_per_cm_per_sr": 0, "lines": [], "optical_modes_by_where_symmetry_allows_them": {"infrared": "3T1u", "neither Raman nor infrared": "T2u"}}, "ground_state": {"method": "r²SCAN", "program": "dft", "energy_above_hull_meV_per_atom": 0, "magnetic_order": "antiferromagnetic"}, "notes_on_the_results": {"notes": ["There is no first-order Raman line. Weaker scattering by pairs of phonons isn't calculated.", "A separate calculation of its harmonic spectrum, by frozen waves, found no imaginary mode at its own wavevectors.", "The remaining notes are on the crystal's structure and ground state.", "In its magnetic order, a distortion strains the crystal by up to 1.1% and shifts atoms by up to 0.04 Å, which is averaged out in the structure that is given."]}, "run_times": {"this_property": ["r²SCAN finite-difference Γ-point phonons with their ground state (20 atoms, 392 k-points, spin-polarised): 38 min on 16 vCPUs (AMD EPYC)."]}}